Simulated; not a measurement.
{"formula": "Ni2RhSe2", "space_group": "P-1", "property": "orbital make-up of the electronic states", "method": {"name": "r²SCAN, with Löwdin's projections of the states", "program": "our DFT code", "known_error": "In our tests on 61 crystals, our DFT code and VASP agreed within 0.05 eV on a centre and 1 point on a share nine times in ten, but another choice of orbitals often changes a share by 10 to 60% of itself, and typically moves a centre by 0.1 eV, or by 0.3 for an early metal's d and 0.7 for a metal's p."}, "notes": ["Our DFT code projects the states on free atoms' orbitals, made orthogonal by Löwdin's method, and our own script averages over energy, so counts and shares are approximate.", "A shell's centre is the mean energy of the middle 80% of its filled states, over all its element's atoms, and its marks are the means around their 10% and 90% points. Its count includes its share of the bonds, so a formally empty shell has one too.", "Energies are from the Fermi level, and states are counted down to −12 eV, or −17 for Se 4p. A shell may have gaps between its marks, so its centre is a mean and needn't be a level. Weight in a distant band can pull a mark far out, and the centre too.", "Densities of states are of both spins, and are converged to about 5%, except beside narrow peaks and in dips. Those at the Fermi level are averaged over about 0.1 eV, so beside a steep edge they take in its tail.", "The rest of the states lies in shells that aren't named, such as most elements' outer s, or in no orbital, as between the atoms. Most metals' empty p shells aren't projected on, so their neighbours' counts and shares take in part of that weight.", "These states are calculated without spin–orbit coupling, which would split Se 4p."], "values": {"filled_shells": {"Ni 3d": {"electrons_per_atom": 8.9, "centre_eV": -1.75, "lower_mark_eV": -3.8, "upper_mark_eV": -0.7}, "Rh 4d": {"electrons_per_atom": 8.2, "centre_eV": -3.14, "lower_mark_eV": -6.0, "upper_mark_eV": -1.1}, "Se 4p": {"electrons_per_atom": 4.4, "centre_eV": -5.29, "lower_mark_eV": -7.2, "upper_mark_eV": -1.8}}, "states_at_the_fermi_level_per_eV_per_atom": 0.49, "mean_states_per_eV_per_atom_in_ranges_from_the_fermi_level": {"−1.5 to 0 eV": 1.32, "−0.3 to 0 eV": 0.54, "0 to 0.3 eV": 0.55, "0 to 1.5 eV": 0.64}, "shares_at_the_fermi_level_percent": {"Ni 3d": 49, "Rh 4d": 22, "Se 4p": 22, "the rest": 7}, "states_at_the_fermi_level_per_eV_per_atom_of_its_element": {"Ni 3d": 0.61, "Rh 4d": 0.54, "Se 4p": 0.27}}, "structure": {"cell": {"a": 5.364, "b": 5.815, "c": 6.097, "alpha": 116.29, "beta": 113.49, "gamma": 93.7}, "sites": [["Ni", "2i", 0.037, 0.2464, 0.2142], ["Ni", "2i", 0.4009, 0.0316, 0.7791], ["Rh", "2i", 0.2537, 0.4808, 0.0073], ["Se", "2i", 0.1659, 0.9079, 0.2908], ["Se", "2i", 0.3384, 0.6017, 0.6972]], "relaxed_in": "r²SCAN", "starting_structure": "a calculated one from the Alexandria database"}, "ground_state": {"method": "r²SCAN", "program": "our DFT code", "energy_above_hull_meV_per_atom": 142, "magnetic_order": "none"}, "notes_on_the_results": {"notes": ["Within 1.5 eV of the Fermi level the density of states, per eV and atom and averaged over about 0.1 eV, is highest (2.76) at −1.40 eV. It stays above half of that from −2.48 to −0.98 eV, which reaches beyond those 1.5 eV. Within 1.5 eV of the Fermi level it is lowest (0.42) at the upper end of that range."]}, "run_times": {"this_property": ["Our DFT code, r²SCAN single point with density of states (10 atoms, 448 k-points, 2,548-point k-mesh for the density of states): 2.8 min on 16 vCPUs (Intel Xeon)."]}}